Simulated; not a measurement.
{"formula": "RbNaIn2I8", "space_group": "P-3", "property": "electric field gradients and quadrupole couplings", "method": {"name": "r²SCAN+rVV10", "program": "dft", "known_error": "In our tests on 74 crystals, 83 quadrupole couplings of various elements lay typically 10% from the measured ones, and within 25% four times in five, though small ones can be far off."}, "notes": ["The gradients are for atoms at rest. Vzz is the tensor's principal value of largest size. A coupling is the size of eQVzz/h, for the isotope's tabulated quadrupole moment Q (Stone, IAEA, INDC(NDS)-0833, 2021). A site's number counts its element's sites in the structure's order.", "Spin–orbit coupling is left out, which can move the gradients at and beside In and I. In our tests it moved some heavy elements' by next to nothing, and Bi's in Bi₂Se₃ by over half.", "The remaining notes are on the crystal's structure and ground state.", "The gap of a halide in r²SCAN+rVV10 is typically 25 to 35% too narrow, by our tests.", "With spin–orbit coupling a gap in r²SCAN+rVV10 is usually too narrow, so it needn't be nearer the real one than the gap without."], "structure": {"cell": {"a": 7.467, "c": 10.73}, "sites": [["Rb", "1a", 0, 0, 0], ["Na", "1b", 0, 0, 0.5], ["In", "2d", "1/3", "2/3", 0.2487], ["I", "2d", "1/3", "2/3", -0.0052], ["I", "6g", 0.0224, 0.3437, 0.6774]], "relaxed_in": "r²SCAN+rVV10", "starting_structure": "a calculated one from the Alexandria database"}, "values": {"sites": {"Rb": {"Vzz_1e21_V_per_m2": 0.071, "asymmetry": 0.0, "isotope": "87Rb", "quadrupole_coupling_size_MHz": 0.228, "highest_NQR_line_MHz": 0.114}, "Na": {"Vzz_1e21_V_per_m2": -0.095, "asymmetry": 0.0, "isotope": "23Na", "quadrupole_coupling_size_MHz": 0.239, "highest_NQR_line_MHz": 0.12}, "In": {"Vzz_1e21_V_per_m2": -0.5, "asymmetry": 0.0, "isotope": "115In", "quadrupole_coupling_size_MHz": 9.35, "highest_NQR_line_MHz": 1.56}, "I1": {"Vzz_1e21_V_per_m2": 53.9, "asymmetry": 0.0, "Vzz_axis": "along c (towards a neighbouring In)", "isotope": "127I", "quadrupole_coupling_size_MHz": 896, "highest_NQR_line_MHz": 269}, "I2": {"Vzz_1e21_V_per_m2": 53.6, "asymmetry": 0.03, "Vzz_axis": "towards a neighbouring In", "isotope": "127I", "quadrupole_coupling_size_MHz": 892, "highest_NQR_line_MHz": 268}}}, "ground_state": {"method": "r²SCAN+rVV10", "program": "dft", "energy_above_hull_meV_per_atom": 15, "magnetic_order": "none"}, "notes_on_the_results": {"notes": ["By Löwdin's projections, I1's p orbital along the axis of Vzz holds 1.51 electrons, and the two across it 1.91 each on average; I2's p orbital along the axis of Vzz holds 1.52 electrons, and the two across it 1.91 each on average. These counts move charge from anions to cations, so they compare only between sites with like neighbours, and to about 0.03 electron. In our tests such counts followed large changes of a gradient, but not always those of about 10%."]}, "run_times": {"this_property": ["r²SCAN+rVV10 single point with electric field gradients (12 atoms, 81 k-points): 12 s on 16 vCPUs (Intel Xeon).", "r²SCAN+rVV10 single point (12 atoms, 81 k-points): 14 s on 16 vCPUs (Intel Xeon).", "Together these used 6.9 vCPU-minutes."]}}